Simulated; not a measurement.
{"formula": "Fe0.5Rh1.5O3", "space_group": "R-3c", "property": "random alloy", "of": {"alloy": "(Fe1-xRhx)2O3", "x": 0.75}, "method": {"name": "r²SCAN+U (U = 2.5 eV on Fe) on a special quasirandom cell of 60 atoms, at 0 K and without the entropy of mixing; the gap is HSE06's without spin–orbit coupling, from that cell's highest filled level to its lowest empty one", "program": "The DFT code, and icet 4.0 for the arrangement", "known_error": "In our tests on 44 magnetic insulators of 3d metals, HSE06 missed the measured gap, mostly an edge of absorption, by 0.7 eV on average, and was usually too wide."}, "notes": ["The gap is that of one small arrangement, whose outermost levels may lie on a few atoms, so it can differ in a larger cell.", "r²SCAN+U can choose the wrong magnetic order for an end member, or give one to a crystal that really has none.", "The distances are means over each shared site's 6 nearest atoms.", "The formation energy is relative to fcc Rh, Fe's fitted energy and O₂'s fitted energy."], "structure": {"cell": {"a": 5.117, "c": 13.898}, "sites": [[{"Fe": 0.25, "Rh": 0.75}, "12c", 0, 0, 0.1506], ["O", "18e", 0.3026, 0, 0.25]], "relaxed_in": "r²SCAN+U", "starting_structure": "one between the relaxed Fe2O3 and Rh2O3, both begun in the structure of Fe2O3, which is a measured one from the Crystallography Open Database"}, "values": {"band_gap_eV": 2.24, "mixing_energy_meV_per_atom": 17.0, "interaction_parameter_eV_per_shared_site": 0.226, "formation_energy_eV_per_atom": -1.141, "net_spin_moment_μB_per_atom": 0.0, "mean_sizes_of_spin_moments_in_atomic_spheres_μB": {"Fe": 3.88, "O": 0.06}, "density_g_per_cm3": 7.28, "volume_Å3_per_atom": 10.5, "volume_above_vegards_law_percent": 0.3, "mean_nearest_neighbour_distances_Å": {"Fe–O": 2.04, "Rh–O": 2.05}}, "ground_state": {"method": "r²SCAN+U", "program": "dft", "energy_above_hull_meV_per_atom": 22}, "notes_on_the_results": {"notes": ["Among measured and predicted phases the hull is of Rh2O3 (Pbcn) and Fe2O3 (R-3c), and lies 5 meV per atom below the end members in this structure, from which the mixing energy is taken.", "The cell's spins were started in the antiferromagnetic order that was found for Fe2O3. No other start was tried, so a lower state may exist, and a real alloy's spins may be disordered. The mixing energy is taken from each end member's own lowest state, which for Rh2O3 has no moments.", "The search for the arrangement kept half of the Rh atoms on the sites of each direction of spin, as a random alloy has them on average.", "The structure is the supercell's average, in Fe2O3's symmetry, and the atoms lie up to 0.12 Å from its sites. A learned potential took the relaxation's first steps, and DFT finished it."]}, "run_times": {"this_property": ["r²SCAN+U single point, 18 runs: from 4 s (10 atoms, 108 k-points, spin-polarised, light settings) to 15 s (10 atoms, 432 k-points, spin-polarised) on 4 vCPUs, summing to 2.4 min.", "r²SCAN+U single point (60 atoms, 4×4×4 k-mesh, spin-polarised): 4.8 min on 16 vCPUs (Intel Xeon).", "r²SCAN+U relaxation (10 atoms, 108 k-points, spin-polarised, 5 steps): 8 s on 4 vCPUs (Intel Xeon 6975P-C).", "r²SCAN+U relaxation, 2 runs (spin-polarised): 4 s (10 atoms, 108 k-points, 6 steps) and 7.3 min (60 atoms, 36 k-points, 5 steps) on 16 vCPUs.", "r²SCAN+U single point with band energies, 3 runs (10 atoms, 432 k-points, spin-polarised): from 12 s (bands at 61 k-points) to 25 s (bands at 94 k-points) on 4 vCPUs, summing to 59 s.", "r²SCAN+U single point with band energies, 2 runs (60 atoms, 4×4×4 k-mesh, spin-polarised): 12 min (bands at 38 k-points) and 21 min (bands at 142 k-points) on 16 vCPUs (Intel Xeon).", "The learned potential PET-MAD, first guess at the structure, which DFT may not use (10 atoms): 12 s on 4 vCPUs (AMD EPYC).", "r²SCAN single point, 3 runs (10 atoms): from 8 s (108 k-points, spin-polarised) to 11 s (8×8×8 k-mesh) on 4 vCPUs (Intel Xeon), summing to 28 s.", "r²SCAN relaxation (10 atoms, 6×6×6 k-mesh, 6 steps): 13 s on 4 vCPUs (Intel Xeon).", "r²SCAN single point with band energies, 3 runs (10 atoms, 432 k-points): from 11 s (bands at 11 k-points) to 22 s (bands at 162 k-points) on 4 vCPUs (Intel Xeon), summing to 47 s.", "The learned potential PET-OMat, relaxations of the shaken end members, with the choice of their supercell (60 atoms): 20 s on 4 vCPUs (AMD EPYC).", "icet and the learned potential PET-OMat, search for a special quasirandom structure, and its relaxation to start DFT from, 2 runs (60 atoms): 28 to 47 s each on 4 vCPUs (AMD EPYC).", "HSE06 single point with band energies (60 atoms, 8 k-points, bands at 1 k-point, spin-polarised): 6.2 min on 32 vCPUs (Intel Xeon).", "Together these used 16 vCPU-hours.", "Its runs, timed or not, include those on its pure end members."]}}